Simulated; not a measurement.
{"formula": "ZrF4", "space_group": "C2/c", "property": "dielectric response", "method": {"name": "r²SCAN perturbation theory, at 0 K", "program": "dft", "known_error": "In our tests against measurements, in r²SCAN, electronic permittivities under 5, in transition metals' compounds, were typically 10% off (4 crystals), and static ones under 20 were 4% off (85, mostly measured at room temperature)."}, "notes": ["The indices and the reflectance, at normal incidence, hold well below the gap and above the vibrations, and the polarisability is by Clausius and Mossotti's relation. A single permittivity is a mean over directions, and the single index and the reflectance follow from the mean electronic permittivity. The principal indices are listed lowest first, and the birefringence is their spread.", "Tensors have x along a and y in the plane of a and b, and a Born tensor is that of the atom at its site's listed position, with a row for each direction of the field. An element's sites are numbered in the structure's order.", "The listed frequencies are harmonic, at Γ and transverse, with each degenerate set given once. Stability away from Γ wasn't calculated.", "The remaining notes are on the crystal's structure and ground state.", "A real form can lie above another if it is made at high pressure or temperature. DFT can also misrank two forms, as r²SCAN puts rutile above anatase, and hcp Co above bcc.", "The gap of a halide in r²SCAN is typically 25 to 35% too narrow, by our tests."], "values": {"static_permittivity": 12.6, "electronic_permittivity": 2.71, "ionic_permittivity": 9.91, "refractive_index": 1.65, "principal_refractive_indices": [1.612, 1.657, 1.668], "birefringence": 0.056, "reflectance_below_the_gap": 0.06, "electronic_polarisability_Å3_per_formula_unit": 5.32, "static_permittivity_tensor": [[13.2, 0, 0.4], [0, 11.1, 0], [0.4, 0, 13.5]], "electronic_permittivity_tensor": [[2.73, 0, -0.09], [0, 2.75, 0], [-0.09, 0, 2.66]], "born_charges_e": [{"site": "Zr1", "mean": 5.41, "tensor": [[5.35, 0, -0.07], [0, 5.75, 0], [0.06, 0, 5.13]]}, {"site": "Zr2", "mean": 5.44, "tensor": [[5.54, -0.24, -0.41], [-0.24, 5.48, 0.2], [-0.49, 0.16, 5.3]]}, {"site": "F1", "mean": -1.44, "tensor": [[-0.67, -0.16, 0.13], [-0.21, -2.39, 1.02], [0.19, 1.06, -1.26]]}, {"site": "F2", "mean": -1.32, "tensor": [[-2.5, 0, -0.39], [0, -0.66, 0], [-0.43, 0, -0.79]]}, {"site": "F3", "mean": -1.33, "tensor": [[-0.69, 0.07, 0.07], [0.09, -1.22, -0.83], [0.11, -0.87, -2.09]]}, {"site": "F4", "mean": -1.38, "tensor": [[-0.99, 0.54, -0.51], [0.49, -1.67, 0.9], [-0.49, 0.95, -1.48]]}, {"site": "F5", "mean": -1.33, "tensor": [[-1.17, -0.88, -0.11], [-0.79, -2.11, -0.17], [-0.13, -0.22, -0.71]]}, {"site": "F6", "mean": -1.38, "tensor": [[-2.48, 0.68, 0.28], [0.78, -0.93, -0.11], [0.18, -0.06, -0.72]]}, {"site": "F7", "mean": -1.35, "tensor": [[-1.3, 0.39, 0.84], [0.34, -0.9, -0.45], [0.91, -0.56, -1.84]]}], "infrared_active_frequencies_cm-1": [89, 102, 107, 139, 147, 156, 174, 180, 191, 200, 203, 210, 211, 214, 229, 241, 244, 255, 262, 262, 273, 285, 290, 303, 317, 330, 336, 343, 346, 353, 366, 367, 378, 385, 398, 412, 433, 439, 442, 469, 480, 499, 597, 614, 663], "permittivity_that_each_adds": [0.11, 0.1, 0.0, 0.01, 0.03, 0.04, 0.39, 0.02, 2.22, 0.13, 0.12, 1.63, 0.05, 0.87, 1.32, 0.03, 0.23, 0.32, 0.18, 0.06, 0.16, 0.13, 0.03, 0.02, 0.0, 0.0, 0.0, 0.0, 0.0, 0.01, 0.02, 0.05, 0.01, 0.03, 0.02, 0.38, 0.01, 0.02, 0.02, 0.3, 0.49, 0.32, 0.01, 0.0, 0.01], "other_optical_frequencies_cm-1": [86, 110, 111, 118, 118, 126, 152, 154, 168, 188, 189, 195, 210, 222, 222, 239, 245, 263, 265, 276, 298, 300, 316, 328, 335, 340, 353, 359, 362, 368, 371, 391, 393, 399, 408, 414, 425, 457, 470, 489, 641, 641], "highest_polar_longitudinal_frequency_cm-1": 690}, "measured": ["Measured: refractive index 1.59 (monoclinic, at 589 nm).", "Measured: refractive index 1.59 (monoclinic, at 589 nm, single value)."], "structure": {"cell": {"a": 11.826, "b": 9.976, "c": 7.729, "beta": 126.15}, "sites": [["Zr", "4e", 0, 0.214, 0.25], ["Zr", "8f", 0.2053, 0.4287, 0.8328], ["F", "4c", 0.25, 0.25, 0], ["F", "4e", 0, 0.6068, 0.25], ["F", "8f", 0.1095, 0.2925, 0.5754], ["F", "8f", 0.1172, 0.0541, 0.4556], ["F", "8f", 0.1183, 0.3794, 0.2827], ["F", "8f", 0.1232, 0.1534, 0.1502], ["F", "8f", 0.2121, 0.4707, 0.1063]], "relaxed_in": "r²SCAN", "starting_structure": "a calculated one from the Materials Project"}, "ground_state": {"method": "r²SCAN", "program": "dft", "energy_above_hull_meV_per_atom": 6, "magnetic_order": "none"}, "notes_on_the_results": {"notes": ["Of the 9.91 that the ions add to the mean permittivity, 2.22 comes from the vibration at 191 cm⁻¹ (kinetic energy 63% F and 37% Zr), 1.63 from that at 210 cm⁻¹ (71% F and 29% Zr) and 1.32 from that at 229 cm⁻¹ (59% F and 41% Zr). The lowest vibration that adds 0.1 or more is at 89 cm⁻¹ (98% F), and adds 0.11. The polar vibrations' mean frequency, weighted by what each adds and taken over inverse squares, is 215 cm⁻¹.", "The lowest optical vibration's kinetic energy is 90% F and 10% Zr, and the highest one's 99% F.", "The structure's symmetry forbids piezoelectricity.", "The remaining notes are on the crystal's structure and ground state.", "The crystal lies 6 meV per atom above another structure of this formula, a measured one (COD 2019609) in space group P2_1/c."]}, "run_times": {"this_property": ["r²SCAN DFPT Γ-point phonons, permittivity and Born charges with their ground state (30 atoms, 3×3×3 k-mesh, further k-points of its own for the field's response): 97 s on 16 vCPUs (AMD EPYC)."]}}